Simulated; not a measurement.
{"formula": "Ti3Pt2In3", "space_group": "P-62m", "property": "a calculation that gave no result", "of": {"calculation": "magnetocrystalline anisotropy", "settings": {"functional": "r2SCAN", "self-consistent": false}}, "method": {"name": "magnetocrystalline anisotropy, for the crystal as relaxed in r²SCAN", "program": "dft"}, "notes": ["The remaining notes are on the crystal's structure and ground state.", "r²SCAN can give a metal moments that are too large, or that the real one lacks, and can choose the wrong order."], "caution": "The crystal's structure or ground state is in some doubt; see the notes after the results.", "structure": {"cell": {"a": 7.422, "c": 3.034}, "sites": [["Ti", "3f", 0.4076, 0, 0], ["Pt", "2d", "1/3", "2/3", 0.5], ["In", "3g", 0.7628, 0, 0.5]], "relaxed_in": "r²SCAN", "starting_structure": "a calculated one from the Alexandria database"}, "ground_state": {"method": "r²SCAN", "program": "dft", "energy_above_hull_meV_per_atom": 0, "magnetic_order": "ferrimagnetic", "kind_of_order_is_decided_in_this_method": false}, "notes_on_the_results": {"notes": ["The anisotropy is not settled, since the spins' response to spin–orbit coupling could not be solved.", "The remaining notes are on the crystal's structure and ground state.", "The magnetic order is undecided, since most of the net moment is that of Ti spins, alone or in chains or layers, on which the other spins' couplings largely cancel, and no order was obtained that differs only in that these alternate."]}, "run_times": {"this_calculation": ["r²SCAN single point with force-theorem magnetic anisotropy, stopped by an error (8 atoms, 300 k-points, spin-polarised): 51 s on 16 vCPUs (AMD EPYC)."]}}